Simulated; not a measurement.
{"formula": "CsLaSiSe4", "space_group": "P2_1", "property": "refractive index and optical absorption", "method": {"name": "r²SCAN+rVV10 by independent particles, moved to HSE06's gap, without excitons, local fields, phonons or spin–orbit coupling", "program": "dft", "known_error": "In our tests on 54 crystals with direct gaps over 1.2 eV, it missed the refractive index measured below the gap by 3% on average, while Abbe numbers were about a quarter too high, and absorption near the edge was often only half the measured."}, "notes": ["r²SCAN+rVV10 misplaces the f levels of La, so the transitions from or to them are unreliable.", "The onsets share the error of HSE06's gap. In our tests on 150 semiconductors to which it gave 1 to 4 eV, HSE06 missed the measured gap by 0.3 eV on average, and was up to about 1 eV too narrow in ionic ones.", "Coordinates of k are in the reciprocal axes of the conventional cell.", "The remaining notes are on the crystal's structure and ground state.", "The gap in r²SCAN+rVV10 is typically 20 to 30% too narrow, by our tests."], "caution": "Some of these results are doubtful; see the notes after them.", "structure": {"cell": {"a": 6.723, "b": 7.081, "c": 9.772, "beta": 110.01}, "sites": [["Cs", "2a", 0.2275, 0, 0.4327], ["La", "2a", 0.2698, 0.9816, 0.9534], ["Si", "2a", 0.3018, 0.5112, 0.1789], ["Se", "2a", 0.109, 0.5074, 0.3265], ["Se", "2a", 0.0996, 0.5477, 0.9403], ["Se", "2a", 0.4604, 0.2526, 0.7775], ["Se", "2a", 0.5024, 0.2448, 0.2105]], "relaxed_in": "r²SCAN+rVV10", "starting_structure": "a calculated one from the Open Quantum Materials Database"}, "values": {"refractive_index_at_long_wavelengths": 2.29, "electronic_permittivity": 5.26, "refractive_index_at_589_nm": 2.42, "refractive_index_at_589_nm_by_polarisation": {"at 31° from c": 2.35, "along b": 2.43, "at 11° from a": 2.47}, "birefringence_at_long_wavelengths": 0.084, "birefringence_at_589_nm": 0.114, "abbe_number": 13, "onset_of_direct_absorption_at_1_per_μm_eV": 3.36, "onset_above_band_gap_eV": 0.22, "onset_of_direct_absorption_at_10_per_μm_eV": 3.61, "direct_absorption_at_589_nm_per_μm": 0, "efficiency_of_an_ideal_solar_cell_0.5_μm_thick_by_direct_absorption_percent": 1.9}, "ground_state": {"method": "r²SCAN+rVV10", "program": "dft", "energy_above_hull_meV_per_atom": 0, "magnetic_order": "none"}, "notes_on_the_results": {"notes": ["Every transition is moved up by 0.48 eV, which makes the least direct gap 3.22 eV, as in HSE06. The band gap in HSE06 is 3.14 eV, and without phonons nothing is absorbed between the two.", "The transition across r²SCAN+rVV10's least direct gap, at the zone-boundary point k = (0.5, 0, −0.5), is forbidden or nearly so: its Kane energy 2|p|²/m is under 0.01 eV. The first transition at that point whose mean Kane energy is 1 eV or more lies 0.87 eV higher.", "Some polarisation reaches 1 per μm at 3.30 eV, and at 3.49 eV all of them do, a spread of 0.19 eV. The first polarisation lies along b and the last at 45° from a, 90° apart.", "Up to 10 eV, the mean ε₂, smoothed by 0.1 eV, has a peak of 8.7 at 6.8 eV.", "Sunlight (AM1.5G) offers 1.2 mA/cm² above the band gap of 3.14 eV, of which a film 500 nm thick on a mirror, with no reflection at its front, absorbs 0.7 by direct transitions. With only the radiative loss of a perfect absorber with that gap, a film's efficiency would be 1.9%.", "Spin–orbit coupling, which is left out, narrows the band gap by 0.07 eV, and may move the onsets by as much."]}, "run_times": {"this_property": ["HSE06 single point with band energies (14 atoms, 24 k-points, bands at 6 k-points): 28 s on 16 vCPUs (AMD EPYC).", "r²SCAN+rVV10 single point with independent-particle optics (14 atoms, 36 k-points, 189 bands, k·p interpolation between the k-points): 3.0 min on 4 vCPUs (Intel Xeon).", "r²SCAN+rVV10 single point with independent-particle optics (14 atoms, 36 k-points, 1 k-point for the optics, 56 empty bands): 1.7 min on 4 vCPUs (Intel Xeon).", "Together these used 26 vCPU-minutes."]}}